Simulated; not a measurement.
{"formula": "Na3Ca3GaP4", "space_group": "P6_3mc", "property": "lattice thermal conductivity", "of": {"temperature_K": 600}, "method": {"name": "the phonons' Boltzmann equation with three-phonon, four-phonon and isotope scattering, and wave-like tunnelling between branches, on forces from r²SCAN", "program": "The DFT code, phono3py 4.13 and FourPhonon 1.3, with our own scripts for the force constants", "known_error": "In our test of r²SCAN near 300 K on 7 crystals with such strongly damped phonons, it was typically a factor of 1.4 from the measured value, and mostly too low."}, "notes": ["The conductivity is a mean over directions, for the perfect lattice as it is at 0 K, whether or not that survives to this temperature.", "The force constants were fitted to the forces in 64 randomly displaced supercells, with Born charges found by perturbation theory with r²SCAN.", "The strongest bonds set the cubic forces' share, which says little of a loosely held atom.", "The carriers' medians are weighted by the heat that each mode carries, and that of the free path needn't be the product of the other two. These medians follow whichever modes still carry the heat, so more scattering can raise them.", "Branches are counted from the lowest at each wavevector.", "The phonons' mesh has 343 wavevectors, and a listed mode's share of the heat is that of all its equivalent wavevectors together. The modes nearest Γ also stand for the longer waves that the mesh misses, so their shares, and those of the lowest frequencies, depend on the mesh.", "Tunnelling between branches is in the conductivity, and is left out of the shares of the heat and of the medians.", "An element's sites are numbered in the order in which the structure lists them.", "Wavevectors q are in the reciprocal axes of the conventional cell.", "The remaining notes are on the crystal's structure and ground state.", "The gap in r²SCAN is typically 20 to 30% too narrow, by our tests."], "caution": "Some of these results are doubtful; see the notes after them.", "structure": {"cell": {"a": 9.15, "c": 7.017}, "sites": [["Na", "6c", 0.1364, 0.8636, 0], ["Ca", "6c", 0.4757, 0.5243, 0.3272], ["Ga", "2b", "1/3", "2/3", 0.7064], ["P", "2b", "1/3", "2/3", 0.0551], ["P", "6c", 0.1913, 0.8087, 0.5998]], "relaxed_in": "r²SCAN", "starting_structure": "a measured one from the Crystallography Open Database"}, "values": {"conductivity_W_per_m_K": 1.1, "conductivity_by_axis_W_per_m_K": {"a": 1.1, "b": 1.1, "c": 1.2}, "isotopically_pure_conductivity_W_per_m_K": 1.1, "conductivity_in_100_nm_grains_W_per_m_K": 0.97, "conductivity_by_axis_within_one_100_nm_grain_W_per_m_K": {"a": 0.97, "b": 0.97, "c": 0.99}, "frequency_below_which_heat_is_carried_in_100_nm_grains_cm-1": {"50%": 49, "90%": 182}, "percent_of_heat_by_the_lowest_three_branches_in_100_nm_grains": 76, "lattice_thermal_diffusivity_mm2_per_s": 0.63, "isochoric_heat_capacity_MJ_per_m3_K": 1.76, "heat_carriers": {"median_free_path_nm": 14, "median_speed_km_per_s": 3.0, "median_lifetime_ps": 4.9, "percent_of_heat_capacity_that_carries_half_the_heat": 0.35}, "frequency_below_which_heat_is_carried_cm-1": {"50%": 45, "90%": 159}, "percent_of_heat_by_frequency_cm-1": {"0 to 25": 14, "25 to 50": 49, "50 to 75": 17, "75 to 100": 3, "100 to 125": 2, "125 to 150": 3, "150 to 175": 3, "175 to 200": 2, "200 to 225": 2, "over 225": 5}, "percent_of_heat_by_branch": {"1": 25, "2": 27, "3": 29, "4": 1, "5": 0, "6": 0, "7 to 66": 18}, "modes_that_carry_the_most_heat": [{"branch": 3, "at": "q = (1/7, 0, 1/7)", "equivalent_wavevectors": 12, "frequency_cm-1": 49, "speed_km_per_s": 5.0, "lifetime_ps": 5.1, "percent_of_heat": 9.0}, {"branch": 3, "at": "q = (1/7, 0, 0)", "equivalent_wavevectors": 6, "frequency_cm-1": 34, "speed_km_per_s": 5.5, "lifetime_ps": 6.8, "percent_of_heat": 7.3}, {"branch": 2, "at": "q = (1/7, 0, 1/7)", "equivalent_wavevectors": 12, "frequency_cm-1": 32, "speed_km_per_s": 3.4, "lifetime_ps": 8.2, "percent_of_heat": 6.5}, {"branch": 1, "at": "q = (1/7, 0, 0)", "equivalent_wavevectors": 6, "frequency_cm-1": 19, "speed_km_per_s": 3.0, "lifetime_ps": 20, "percent_of_heat": 6.4}, {"branch": 3, "at": "q = (0, 0, 1/7)", "equivalent_wavevectors": 2, "frequency_cm-1": 41, "speed_km_per_s": 5.8, "lifetime_ps": 11, "percent_of_heat": 5.7}, {"branch": 1, "at": "q = (1/7, 0, 1/7)", "equivalent_wavevectors": 12, "frequency_cm-1": 28, "speed_km_per_s": 2.9, "lifetime_ps": 6.8, "percent_of_heat": 4.0}, {"branch": 2, "at": "q = (1/7, 0, 0)", "equivalent_wavevectors": 6, "frequency_cm-1": 19, "speed_km_per_s": 3.1, "lifetime_ps": 11, "percent_of_heat": 3.7}, {"branch": 2, "at": "q = (1/7, 1/7, 1/7)", "equivalent_wavevectors": 12, "frequency_cm-1": 42, "speed_km_per_s": 3.0, "lifetime_ps": 4.9, "percent_of_heat": 2.5}], "heat_capacity_weighted_anharmonic_linewidth_percent_of_frequency": 6.8, "cubic_forces_at_classical_thermal_displacements_percent_of_harmonic": 29, "four_phonon_percent_of_heat_carrying_phonons_scattering": 12, "tunnelling_percent_of_conductivity": 39}, "ground_state": {"method": "r²SCAN", "program": "dft", "energy_above_hull_meV_per_atom": 0, "magnetic_order": "none"}, "notes_on_the_results": {"notes": ["The conductivity would be 9% higher without four-phonon scattering, and unchanged in the relaxation-time approximation.", "Our own correction for the longest sound waves, which phono3py's mesh samples poorly, gives 12% of the conductivity.", "The grains' walls are taken to scatter every phonon. The conductivity in grains includes 0.43 W/(m K) of tunnelling, which was calculated again with the walls' scattering added to the modes' widths. The values by axis within one grain include tunnelling.", "Tunnelling isn't calculated again for the mean values without four-phonon scattering and with one isotope of each element, but is held at 0.43 W/(m K).", "By the fitted force constants, the lowest optical mode at Γ is 89 cm⁻¹, with 50% of its kinetic energy on Ca, 29% on Na and 21% on P (15% on P1); and the lowest mode of the waves that double the cell, at M, is 50 cm⁻¹, moving the atoms mostly along c, with 33% of its kinetic energy on Ca, 27% on P (19% on P2), 22% on Na and 18% on Ga. A mode can be low because its atoms are heavy, so these shares needn't show which atom is held most loosely.", "At 600 K its phonons are strongly damped. Heat then also shifts their frequencies, which is left out, and can change the value by a third or more.", "A separate calculation of its harmonic spectrum, by frozen waves, found no imaginary mode at its own wavevectors."]}, "run_times": {"this_property": ["Drawing of randomly displaced supercells: 2 s on 4 vCPUs (AMD EPYC).", "r²SCAN single point, 68 runs: from 9 s (66 atoms, 4 k-points) to 39 s (110 atoms, 2×2×2 k-mesh) on 16 vCPUs, summing to 18 min.", "r²SCAN DFPT permittivity and Born charges with their ground state (22 atoms, 80 k-points, further k-points of its own for the field's response): 60 s on 16 vCPUs (AMD EPYC).", "phono3py and FourPhonon, phonon Boltzmann transport with three-phonon scattering and randomly sampled four-phonon processes, after a fit of force constants to given forces (22 atoms, 343 three-phonon q-points): 2.5 min on 16 vCPUs (AMD EPYC).", "Together these used 5.9 vCPU-hours."]}}